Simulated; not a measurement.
{"material": "amorphous Al₆₇B₁₇Ge₁₆ oxide", "family": "silicate glasses and oxynitrides", "design": {"base": "Al", "second": "Ge", "second_percent": 16, "third": "B", "third_percent": 17, "fourth": null, "fourth_percent": 0, "nitrogen": 0}, "nominal_atomic_percent": {"Al": 25.97, "B": 6.59, "Ge": 6.2, "O": 61.24}, "method": "One cell of this glass, which learned potentials quenched from the melt and DFT then relaxed. One cell's values scatter about the glass's. Springs kept the hot anions from pairing. So fast a quench leaves more disorder than a real glass has, and the composition may really crystallise or unmix. VASP then calculated the cells in r²SCAN+rVV10 at one k-point, without spin. A cell counts as relaxed if no force is over 0.15 eV/Å. A learned potential proposes how the ions follow a strain or a field, and directions in which it slides are pinned. That can leave one cell's modulus a fifth too high. The moduli are Voigt's averages, an upper bound. Neighbours are counted within 1.32 times the cation's usual distance to its three nearest anions, and their means are over the cations. The mean bond length averages each kind of bond's median. The formation energy is from the elements' crystals and molecules, whose runs had their own cutoff and k-meshes, with no correction. The electrons' responses are plain r²SCAN's. The spectrum is of independent electrons on a finer mesh, with the empty bands raised by HSE06's shift. Tauc's line is fitted where α is 30,000 to 200,000 per cm, and no gap is given where it ends well below the cells' lowest transitions. The index is at 633 nm, from ε∞ in a finite field, with that spectrum's dispersion.", "check_against_measurements": {"summary": "Against measurements on dense films and bulk glasses of oxides and oxynitrides, this method's mean error, and its root-mean-square error in a change, were: density 1% low and 5% (45 cases); Young's modulus 18% low and 21% (29 cases); index 1% high and 3% (34 cases); dielectric constant κ 3% low and 37% (76 cases); Tauc gap 13% low and 23% (31 cases, and 1 with no value). Over amorphous materials of all sorts, they were 1% high and 2% for 50 bond lengths, and 1% high and 13% for 53 coordination numbers. No formation energy or thermal conductivity was compared.", "properties": {"density": {"bar": "met", "least_change_taken_as_resolved": "12%"}, "Young's modulus": {"bar": "missed, with an error in a change of 21% (23% among films), against a bar of 11% and 64% for predicting no change", "least_change_taken_as_resolved": "26%"}, "refractive index": {"bar": "missed, with an error in a change of 4.1% among films, against a bar of 3.5% and 19% for predicting no change", "least_change_taken_as_resolved": "7%"}, "dielectric constant κ": {"bar": "missed, with an error in a change of 37% (45% among films), against a bar of 15% and 90% for predicting no change", "least_change_taken_as_resolved": "45%"}, "Tauc gap": {"bar": "missed, with an error in a change of 23%, against a bar of 9% and 39% for predicting no change", "least_change_taken_as_resolved": "26%"}, "mean bond length": {"bar": "missed, with an error in a change of 2.7% among films, against a bar of 2% and 22% for predicting no change", "least_change_taken_as_resolved": "4%"}, "mean coordination number": {"bar": "missed, with an error in a change of 13% (15% among films), against a bar of 10% and 69% for predicting no change", "least_change_taken_as_resolved": "17%"}}}, "atoms_in_the_cell": {"Al": 26, "B": 6, "Ge": 6, "O": 60}, "density_g_per_cm3": 3.222, "youngs_modulus_gpa": 101.975, "mean_coordination": 4.368, "mean_bond_length_angstrom": 1.761, "formation_energy_ev_per_atom": -2.836, "bulk_modulus_gpa": 82.549, "shear_modulus_gpa": 39.4, "failures": [], "structure_from_the_learned_potential": {"cubic_cell_side_angstrom": 10.433, "positions_angstrom": {"Al": [[0.138, 4.19, 1.616], [4.361, 6.427, 9.466], [1.975, 0.852, 7.113], [9.045, 9.19, 4.556], [7.002, 0.761, 4.865], [8.983, 0.366, 8.925], [5.183, 3.904, 7.696], [6.444, 8.873, 6.38], [6.351, 9.038, 9.323], [8.154, 5.279, 8.737], [0.567, 7.501, 5.562], [9.206, 2.918, 10.269], [10.209, 6.928, 0.304], [3.723, 7.419, 4.45], [0.315, 3.526, 7.846], [5.504, 1.802, 2.323], [10.285, 4.298, 4.638], [1.339, 1.898, 10.114], [5.912, 6.119, 3.849], [3.379, 8.425, 7.062], [1.314, 8.486, 2.78], [7.062, 3.995, 1.277], [2.494, 5.984, 1.737], [9.184, 7.719, 7.688], [1.632, 6.398, 8.326], [6.459, 9.072, 3.0]], "B": [[7.284, 5.633, 6.505], [1.944, 0.273, 1.412], [9.091, 8.24, 1.908], [6.82, 1.191, 0.055], [3.75, 4.475, 5.108], [7.617, 3.184, 4.01]], "Ge": [[2.492, 2.906, 2.967], [5.036, 0.828, 7.557], [9.788, 1.396, 5.977], [1.165, 9.163, 9.272], [3.907, 3.656, 0.181], [6.772, 6.81, 0.82]], "O": [[6.24, 0.242, 6.396], [3.662, 6.349, 0.57], [0.357, 5.89, 4.916], [9.251, 6.646, 9.275], [0.555, 3.421, 0.113], [10.276, 3.16, 6.082], [2.506, 7.192, 3.023], [1.446, 4.75, 8.166], [8.413, 8.963, 2.797], [5.277, 7.768, 3.545], [9.881, 1.285, 10.091], [0.272, 8.623, 4.112], [5.874, 7.31, 9.624], [8.886, 4.025, 1.251], [7.355, 0.121, 9.674], [8.593, 7.143, 1.23], [6.388, 8.519, 1.222], [4.931, 9.741, 8.498], [3.094, 2.328, 9.962], [9.887, 9.266, 8.862], [6.901, 2.973, 2.81], [2.813, 4.189, 1.662], [0.888, 0.638, 5.797], [8.858, 0.58, 4.695], [7.135, 5.26, 10.297], [1.716, 10.424, 10.422], [0.718, 5.847, 1.372], [2.755, 3.754, 4.54], [9.162, 3.807, 8.698], [4.249, 5.625, 4.38], [0.583, 7.342, 7.37], [4.848, 8.178, 6.131], [8.451, 6.088, 7.07], [3.604, 0.972, 6.623], [2.313, 9.774, 2.256], [0.722, 3.507, 3.156], [5.776, 0.893, 0.808], [7.401, 8.543, 7.877], [5.56, 2.303, 8.238], [3.904, 1.925, 3.004], [2.181, 9.608, 7.902], [7.474, 2.399, 0.068], [8.671, 4.024, 4.021], [8.855, 1.105, 7.389], [4.235, 4.224, 6.317], [7.155, 2.496, 5.09], [2.442, 7.907, 5.598], [6.654, 4.886, 7.53], [7.202, 9.075, 4.797], [5.308, 3.448, 1.149], [1.303, 7.501, 9.85], [6.165, 0.387, 3.325], [10.414, 8.404, 1.507], [6.51, 5.684, 2.235], [1.671, 1.583, 1.637], [9.385, 8.405, 6.064], [1.157, 1.946, 8.233], [4.438, 4.657, 9.176], [6.843, 5.921, 5.283], [3.307, 7.053, 8.204]]}}, "structure_relaxed_by_dft": {"cubic_cell_side_angstrom": 10.368, "positions_angstrom": {"Al": [[0.113, 4.142, 1.684], [4.349, 6.265, 9.261], [1.975, 0.858, 7.051], [8.992, 9.167, 4.488], [6.932, 0.751, 4.827], [8.899, 0.362, 8.898], [5.296, 3.776, 7.583], [6.451, 8.729, 6.313], [6.267, 8.962, 9.349], [8.149, 5.235, 8.654], [0.569, 7.501, 5.527], [9.134, 2.9, 10.251], [10.165, 6.886, 0.314], [3.736, 7.412, 4.424], [0.328, 3.497, 7.82], [5.395, 1.832, 2.316], [10.165, 4.297, 4.659], [1.346, 1.916, 10.082], [5.884, 6.1, 3.806], [3.386, 8.415, 7.01], [1.337, 8.436, 2.73], [6.981, 3.965, 1.271], [2.437, 5.863, 1.771], [9.143, 7.714, 7.656], [1.617, 6.373, 8.281], [6.427, 9.056, 2.917]], "B": [[7.321, 5.605, 6.421], [1.976, 0.278, 1.418], [9.047, 8.279, 1.844], [6.715, 1.202, 0.055], [3.748, 4.43, 5.082], [7.492, 3.192, 4.045]], "Ge": [[2.409, 2.839, 3.066], [5.033, 0.755, 7.5], [9.722, 1.395, 5.94], [1.168, 9.122, 9.228], [3.824, 3.845, 0.194], [6.767, 6.758, 0.771]], "O": [[6.222, 0.151, 6.339], [3.507, 5.824, 0.376], [0.341, 5.883, 4.899], [9.232, 6.596, 9.221], [0.529, 3.413, 0.164], [10.184, 3.162, 6.084], [2.552, 7.157, 2.934], [1.455, 4.724, 8.136], [8.368, 9.045, 2.694], [5.254, 7.742, 3.439], [9.811, 1.271, 10.061], [0.252, 8.552, 4.032], [5.743, 7.23, 9.592], [8.8, 3.991, 1.306], [7.26, 0.135, 9.61], [8.556, 7.134, 1.23], [6.39, 8.515, 1.099], [4.854, 9.598, 8.427], [3.044, 2.464, 9.935], [9.812, 9.202, 8.848], [6.798, 2.985, 2.834], [2.706, 4.119, 1.835], [0.909, 0.678, 5.707], [8.782, 0.617, 4.64], [7.132, 5.225, 10.199], [1.756, 0.022, 10.354], [0.677, 5.812, 1.425], [2.665, 3.769, 4.598], [9.125, 3.758, 8.663], [4.229, 5.602, 4.351], [0.59, 7.334, 7.331], [4.824, 8.091, 6.033], [8.474, 6.083, 7.0], [3.607, 0.933, 6.553], [2.377, 9.694, 2.232], [0.609, 3.417, 3.234], [5.659, 0.907, 0.801], [7.337, 8.439, 7.871], [5.637, 2.191, 8.185], [3.849, 1.887, 3.119], [2.159, 9.564, 7.838], [7.392, 2.403, 0.096], [8.527, 4.057, 4.098], [8.798, 1.068, 7.347], [4.355, 4.109, 6.211], [7.023, 2.48, 5.113], [2.424, 7.918, 5.532], [6.739, 4.788, 7.416], [7.177, 8.973, 4.711], [5.215, 3.477, 1.167], [1.35, 7.454, 9.819], [6.101, 0.404, 3.292], [0.01, 8.413, 1.441], [6.464, 5.669, 2.19], [1.65, 1.565, 1.679], [9.346, 8.455, 6.041], [1.155, 1.925, 8.193], [4.564, 4.555, 8.984], [6.827, 5.974, 5.238], [3.283, 7.01, 8.109]]}}, "run_times": ["melt and quench on the learned potential PET-MAD-S 1.6 (with VASP's single points, to correct its pressure), 6 runs (98 to 103 atoms): 6,114 to 6,557 s each on 4 vCPUs (AMD EPYC).", "r²SCAN+rVV10 relaxation in VASP, 6 runs (98 to 103 atoms): 324 to 2,137 s each on 16 vCPUs (AMD EPYC, Intel Xeon).", "r²SCAN response to a field in VASP, 4 runs (98 to 103 atoms): 1,024 to 1,337 s each on 16 vCPUs (AMD EPYC).", "r²SCAN+rVV10 force constants in VASP, 4 runs (98 to 103 atoms): 734 to 1,047 s each on 16 vCPUs (AMD EPYC, Intel Xeon).", "r²SCAN+rVV10 elastic constants in VASP, 6 runs (98 to 103 atoms): 1,377 to 1,856 s each on 16 vCPUs (AMD EPYC, Intel Xeon).", "HSE06 levels in VASP, 4 runs (98 to 103 atoms): 155 to 209 s each on 16 vCPUs (AMD EPYC).", "r²SCAN optical spectrum in VASP, 4 runs (98 to 103 atoms): 338 to 649 s each on 16 vCPUs (AMD EPYC, Intel Xeon)."]}